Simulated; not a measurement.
{"formula": "RbTaV2O8", "space_group": "Pnma", "property": "surface energy and band edges", "of": {"face": "(1 0 0)", "termination": "O, with 2 O at 0.33 Å beneath it as cut"}, "method": {"name": "r²SCAN on a slab, with HSE06 for the band edges that are marked so", "program": "dft", "known_error": "In our tests on ten faces, ionisation energies were on average 0.4 eV off in HSE06 and 0.8 in r²SCAN, and up to 1.1 and 1.7 too low (MgO), and seven faces' affinities 0.3 and 0.4 eV off on average, and up to 0.9 and 1.2; the surface energy is untested."}, "notes": ["The band edges are the crystal's own, and leave out the face's states in the gap.", "The cut breaks 7.9 Rb–O (3.31 Å) and 3.9 Ta–O (1.97 Å) bonds per nm², for the two new faces together.", "The slab is bare and stoichiometric. A learned potential (PET-OMat) chose its cut and starting positions, from which r²SCAN relaxed it, with its middle held. A reconstruction may have been missed.", "The values leave out spin–orbit coupling.", "The remaining notes are on the crystal's structure and ground state.", "In a chromate or an alkali metal's vanadate, the gap in r²SCAN can be too wide, as four were by 15 to 23% in our tests."], "caution": "Some of these results are doubtful; see the notes after them.", "values": {"surface_energy_J_per_m2": 0.6, "ionisation_energy_eV": 8.05, "electron_affinity_eV": 4.8, "ionisation_energy_hse06_eV": 8.79, "electron_affinity_hse06_eV": 4.47, "gap_at_face_eV": 2.22, "filled_surface_states_above_valence_top_eV": 1.02, "tensile_surface_stress_averaged_over_directions_N_per_m": 0.2, "outer_atoms_move_out_from_slab_middle_A": {"O": -0.13}}, "structure": {"cell": {"a": 14.904, "b": 5.595, "c": 9.088}, "sites": [["Rb", "4c", 0.1108, 0.25, 0.0562], ["Ta", "4c", 0.16, 0.25, 0.5033], ["V", "4c", 0.3362, 0.25, 0.2476], ["V", "4c", 0.4388, 0.25, 0.816], ["O", "4c", 0.0386, 0.25, 0.5866], ["O", "4c", 0.282, 0.25, 0.4193], ["O", "4c", 0.4427, 0.25, 0.2739], ["O", "4c", 0.4573, 0.25, 0.6405], ["O", "8d", 0.1241, 0.0035, 0.3601], ["O", "8d", 0.1957, 0.0014, 0.6469]], "relaxed_in": "r²SCAN", "starting_structure": "a calculated one from the Materials Project", "slab": {"atoms": 96, "thickness_A": 29.8, "surface_cell": {"a": 5.6, "b": 9.09, "gamma": 90.0}}}, "ground_state": {"method": "r²SCAN", "program": "dft", "energy_above_hull_meV_per_atom": 0, "magnetic_order": "none"}, "notes_on_the_results": {"notes": ["The surface stress isn't converged with thickness: a thinner slab gives 0.5 N/m."]}, "run_times": {"this_property": ["The learned potential PET-OMat, first guess at the structure, which DFT may not use (48 atoms): 18 s on 4 vCPUs (AMD EPYC).", "The learned potential PET-OMat, screening and relaxations of candidate slabs, 4 runs: from 2.8 min (at most 128 atoms, 1 face) to 22 min (at most 200 atoms, 8 faces) on 16 vCPUs, summing to 39 min.", "r²SCAN relaxation in a fixed cell, 5 runs (cell with vacuum): from 34 s (48 atoms, 6 k-points, 8 steps) to 4.4 min (144 atoms, 6 k-points, 11 steps) on 16 vCPUs (Intel Xeon), summing to 12 min.", "r²SCAN single point, 8 runs: from 15 s (48 atoms, 24 k-points) to 2.7 min (144 atoms, 8 k-points, cell with vacuum) on 16 vCPUs (Intel Xeon), summing to 9.2 min.", "r²SCAN single point (48 atoms, 6 k-points, cell with vacuum): 51 s on 4 vCPUs (Intel Xeon).", "r²SCAN single point with band energies, 3 runs: from 17 s (48 atoms, 18 k-points, bands at 1 k-point) to 7.4 min (144 atoms, 8 k-points, bands at 18 k-points, cell with vacuum) on 16 vCPUs (Intel Xeon), summing to 11 min.", "r²SCAN single point with band energies (48 atoms, 8 k-points, bands at 1 k-point): 24 s on 4 vCPUs (Intel Xeon).", "HSE06 single point with band energies (48 atoms, 8 k-points, bands at 2 k-points): 40 s on 32 vCPUs (Intel Xeon).", "HSE06 single point (48 atoms, 6 k-points, cell with vacuum): 2.4 min on 16 vCPUs (Intel Xeon).", "Together these used 20 vCPU-hours.", "These runs were for 3 cuts of its faces together."]}}